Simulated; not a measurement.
{"formula": "Zr2V4Al3N3", "space_group": "C2/c", "property": "Bader charges", "method": {"name": "r²SCAN, with Bader's analysis of the density", "program": "our DFT code", "known_error": "In our tests on over 100 crystals, our DFT code's and VASP's mean charges of an element differed by 0.01 e in the median, and by about 0.3 e at most, in perchlorates, where our DFT code's match a calculation with all the electrons."}, "notes": ["A Bader charge is not an oxidation state: in a salt it's usually smaller, and in an alloy it also counts how the atoms share the space.", "Our own script averages the atoms' charges, and gives any maximum of the density on a bond between two like atoms of a non-metal or metalloid to those atoms.", "Electrons between the atoms, as in an electride, count as an atom's unless the density has a maximum there."], "caution": "The crystal's structure or ground state is in some doubt; see the notes after the results.", "structure": {"cell": {"a": 9.046, "b": 5.237, "c": 13.372, "beta": 103.05}, "sites": [["Zr", "8f", 0.0431, 0.0815, 0.8853], ["V", "8f", 0.1082, 0.4141, 0.0741], ["V", "8f", 0.2266, 0.4181, 0.4259], ["Al", "4e", 0, 0.4299, 0.25], ["Al", "8f", 0.2435, 0.1602, 0.2499], ["N", "4c", 0.25, 0.25, 0], ["N", "8f", 0.0819, 0.2457, 0.4999]], "relaxed_in": "r²SCAN", "starting_structure": "a calculated one from the Open Quantum Materials Database"}, "values": {"mean_charges_e": {"Zr": 1.55, "V": 0.95, "Al": -0.52, "N": -1.78}, "mean_basin_volumes_Å3": {"Zr": 14.1, "V": 10.7, "Al": 17.4, "N": 10.4}}, "ground_state": {"method": "r²SCAN", "program": "our DFT code", "energy_above_hull_meV_per_atom": 4, "magnetic_order": "antiferromagnetic"}, "notes_on_the_results": {"notes": ["The remaining notes are on the crystal's structure and ground state.", "Only some starts reach its moments, and DFT often gives such a metal moments that the real one lacks, so this one's may not be real."]}, "run_times": {"this_property": ["Our DFT code, r²SCAN single point with Bader charges (24 atoms, 297 k-points, spin-polarised): 3.9 min on 16 vCPUs (AMD EPYC)."]}}